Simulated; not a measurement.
{"formula": "Li2CoAgH6", "space_group": "P-3m1", "property": "orbital make-up of the electronic states", "method": {"name": "r²SCAN, with Löwdin's projections of the states", "program": "our DFT code", "known_error": "In our tests on 61 crystals, our DFT code and VASP agreed within 0.05 eV on a centre and 1 point on a share nine times in ten, but another choice of orbitals often changes a share by 10 to 60% of itself, and typically moves a centre by 0.1 eV, or by 0.3 for an early metal's d and 0.7 for a metal's p."}, "notes": ["Our DFT code projects the states on free atoms' orbitals, made orthogonal by Löwdin's method, and our own script averages over energy, so counts and shares are approximate.", "A shell's centre is the mean energy of the middle 80% of its filled states, over all its element's atoms, and its marks are the means around their 10% and 90% points. Its count includes its share of the bonds, so a formally empty shell has one too.", "Energies are from the valence-band top, and states are counted down to −12 eV. A shell may have gaps between its marks, so its centre is a mean and needn't be a level. Weight in a distant band can pull a mark far out, and the centre too.", "The shares of the highest filled and the lowest empty state are means over any states that are degenerate with them. Those within 0.3 eV can differ, since a flatter band nearby can outweigh that state.", "The rest of the states lies in shells that aren't named, such as most elements' outer s, or in no orbital, as between the atoms. Most metals' empty p shells aren't projected on, so their neighbours' counts and shares take in part of that weight.", "The remaining notes are on the crystal's structure and ground state.", "The gap in r²SCAN is typically 20 to 30% too narrow, by our tests.", "r²SCAN puts the magnetic metals Cr, Fe and Co too low in energy beside many of their compounds, so this crystal's energy above the hull may be too high."], "values": {"filled_shells": {"Co 3d": {"electrons_per_atom": 8.0, "centre_eV": -1.17, "lower_mark_eV": -3.9, "upper_mark_eV": -0.4}, "Ag 4d": {"electrons_per_atom": 9.9, "centre_eV": -3.16, "lower_mark_eV": -4.7, "upper_mark_eV": -1.3}, "H 1s": {"electrons_per_atom": 1.3, "centre_eV": -3.67, "lower_mark_eV": -6.6, "upper_mark_eV": -1.2}}, "shares_within_0.3_eV_of_the_valence_band_top_percent": {"H 1s": 43, "Co 3d": 32, "Ag 4d": 21, "the rest": 3}, "shares_within_0.3_eV_of_the_conduction_band_bottom_percent": {"Co 3d": 42, "H 1s": 28, "the rest": 29}, "shares_of_the_highest_filled_state_percent": {"H 1s": 68, "Ag 4d": 28, "the rest": 4}, "shares_of_the_lowest_empty_state_percent": {"Co 3d": 45, "H 1s": 27, "the rest": 28}}, "structure": {"cell": {"a": 4.585, "c": 5.117}, "sites": [["Li", "2d", "1/3", "2/3", 0.1074], ["Co", "1a", 0, 0, 0], ["Ag", "1b", 0, 0, 0.5], ["H", "6i", 0.1585, 0.8415, 0.8301]], "relaxed_in": "r²SCAN", "starting_structure": "a calculated one from the Alexandria database"}, "ground_state": {"method": "r²SCAN", "program": "our DFT code", "energy_above_hull_meV_per_atom": 60, "magnetic_order": "none"}, "run_times": {"this_property": ["Our DFT code, r²SCAN single point with density of states (10 atoms, 245 k-points, 2,156-point k-mesh for the density of states): 7 s on 16 vCPUs (Intel Xeon)."]}}